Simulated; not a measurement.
{"material": "amorphous Fe₅₇Co₂₁Ta₁₂Mo₁₀", "nominal_atomic_percent": {"Co": 21.0, "Fe": 57.0, "Mo": 10.0, "Ta": 12.0}, "how_its_cells_were_made": "The learned potential PET-OMat-S 1.0 cooled 4 melts of about 100 atoms (starting temperature 1900 to 2000 K) at 15 to 48 K/ps, with its pressure corrected to DFT's, to 45% of their starting temperature, and then to 300 K in a few ps. VASP, in r²SCAN at one k-point, with collinear spin from a ferromagnetic start, then relaxed each glass's atoms and volume at 0 K. So fast a quench leaves more disorder than a real glass has, and the composition may really crystallise or unmix.", "cell": "Number 3 of 4. One cell's values scatter about the glass's.", "atoms_in_the_cell": {"Co": 20, "Fe": 56, "Mo": 10, "Ta": 12}, "structure": {"method": "A learned potential's quench, relaxed in r²SCAN by VASP.", "cubic_cell_side_angstrom": 10.804, "positions_angstrom": {"Co": [[5.93, 0.78, 3.24], [5.62, 6.42, 9.61], [1.74, 2.25, 6.94], [10.41, 1.96, 2.94], [5.43, 5.5, 5.01], [0.75, 7.6, 3.58], [5.49, 7.94, 5.54], [9.64, 5.84, 10.23], [4.88, 9.27, 10.75], [6.23, 0.45, 0.96], [4.71, 7.08, 0.84], [9.53, 6.16, 3.44], [4.05, 10.05, 8.62], [9.8, 3.89, 4.43], [7.76, 8.14, 6.58], [8.66, 1.89, 1.05], [8.16, 0.3, 2.65], [4.12, 0.83, 10.49], [1.05, 8.36, 5.83], [8.32, 10.15, 0.46]], "Fe": [[9.59, 7.99, 5.07], [3.63, 1.6, 4.23], [7.68, 4.7, 3.7], [2.88, 6.05, 5.34], [1.93, 6.98, 7.61], [1.03, 9.16, 1.73], [5.91, 10.14, 6.83], [0.94, 4.73, 0.31], [4.28, 6.27, 7.38], [8.08, 0.94, 6.87], [7.63, 4.32, 10.29], [10.65, 6.7, 1.44], [1.65, 3.0, 2.19], [10.3, 0.11, 1.55], [1.28, 3.21, 9.0], [2.79, 2.91, 0.01], [9.99, 9.95, 6.52], [2.36, 7.24, 1.23], [3.44, 4.26, 3.75], [7.9, 2.71, 8.48], [10.26, 3.45, 6.92], [1.64, 9.41, 8.05], [9.81, 3.54, 9.68], [3.75, 2.92, 8.66], [1.02, 7.44, 10.03], [2.54, 9.53, 10.56], [5.97, 1.3, 5.48], [9.4, 8.08, 10.63], [1.54, 0.65, 3.32], [5.96, 2.36, 10.22], [8.81, 1.08, 9.82], [3.5, 7.86, 9.22], [8.67, 5.82, 5.75], [7.78, 6.86, 9.02], [5.7, 3.18, 4.06], [4.62, 10.03, 4.69], [5.8, 1.89, 7.77], [8.09, 2.14, 4.04], [2.15, 4.55, 7.15], [0.39, 5.33, 8.55], [2.14, 0.9, 9.15], [5.77, 8.29, 8.19], [1.94, 0.71, 0.96], [2.37, 9.24, 4.02], [5.16, 4.53, 0.09], [3.16, 4.99, 1.46], [3.47, 8.7, 6.53], [1.26, 5.34, 3.02], [6.59, 6.11, 6.93], [10.16, 1.4, 5.29], [6.96, 8.43, 10.69], [7.26, 7.16, 4.14], [10.51, 10.03, 3.99], [0.27, 2.07, 0.14], [8.78, 5.03, 7.98], [5.89, 4.32, 8.44]], "Mo": [[10.52, 1.13, 8.06], [4.37, 2.51, 1.85], [1.61, 0.08, 5.79], [8.35, 9.5, 8.55], [6.45, 0.02, 9.29], [3.75, 0.8, 6.82], [6.28, 8.94, 2.44], [6.85, 3.22, 1.77], [1.44, 3.17, 4.8], [5.47, 5.32, 2.54]], "Ta": [[7.58, 6.29, 1.17], [7.4, 3.57, 6.13], [2.99, 5.38, 9.61], [9.01, 8.56, 2.43], [4.29, 3.59, 6.19], [0.08, 10.09, 9.98], [10.14, 7.64, 7.89], [3.86, 10.24, 2.08], [0.34, 5.79, 5.66], [9.6, 4.13, 1.74], [3.96, 7.37, 3.42], [7.66, 9.98, 4.84]]}}, "density": {"method": "The volume that VASP's r²SCAN gave after the learned potential's quench.", "known_error": "Against 31 measured amorphous metals it was 3% high on average, and its root-mean-square error in a change was 9%.", "g_per_cm3": 9.79}}